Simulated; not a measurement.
{"material": "amorphous Si₅₈La₃₄Ti₈ oxide", "family": "silicate, aluminate and oxynitride glasses", "design": {"Al": 0, "Mg": 0, "Sr": 0, "La": 34, "Y": 0, "Sc": 0, "Ta": 0, "Ti": 8, "nitrogen": 0}, "nominal_atomic_percent": {"Si": 20.5, "La": 12.01, "Ti": 2.83, "O": 64.66}, "method": "A learned potential (a NEP fitted to r²SCAN) cooled 16 melts of about 400 atoms from 3748 K at 7 K/ps in LAMMPS. Anions were kept from pairing in the melts, and any percentage of N in the name is of the anions. The densities and neighbours are the potential's, at 300 K, over the 16 that stayed amorphous. The mean coordination counts the anions around a cation, which lie within 3.2 Å of La, 2.1 Å of Si and 2.55 Å of Ti. The neighbours are counted in the same way. The rest are means over small cells, which the potential quenched faster. r²SCAN in the DFT code relaxed the atoms without spin, in a cell whose volume the potential had set, and HSE06 was run on the result. A gap lies between a cell's highest filled and lowest empty levels at Γ, so tail and defect states count. The formation energy is from the elements' crystals and O₂ and N₂ molecules, with no correction. The quench is many orders of magnitude faster than any real melt's, and the glass has no hydrogen or pores, so a deposited film may be denser or lighter. This composition may crystallise or unmix when it is really melted.", "check_against_measurements": {"summary": "This method's density was compared with 56 measurements on bulk silicate, aluminate and oxynitride glasses, of which 23 were new after the potential's last refit. It was 4% low on average and 11% low at worst, in the only glass with Ta, and a change between two glasses was off by 3.7% (root mean square). Only one glass had Ti, and every one with nitrogen also had Mg, Sr, Sc, Y or La. The number density is the same quantity over the known mean mass, so it has the same errors. No deposited film was compared, and nor was any gap, formation energy or coordination number.", "properties": {"density": {"bar": "met", "least_change_taken_as_resolved": "8%"}, "number density": {"bar": "met", "least_change_taken_as_resolved": "8%"}}}, "density_g_per_cm3": {"mean": 3.827, "standard_error": 0.012}, "atoms_per_nm3": {"mean": 67.514, "standard_error": 0.201}, "mean_coordination": {"mean": 5.144, "standard_error": 0.012}, "formation_energy_ev_per_atom": {"mean": -3.234, "standard_error": 0.006}, "r2scan_gap_ev": {"mean": 3.743, "standard_error": 0.131}, "hse06_gap_ev": {"mean": 5.101, "standard_error": 0.135}, "each_glass_density_g_per_cm3": [3.771, 3.859, 3.874, 3.803, 3.75, 3.836, 3.904, 3.824, 3.882, 3.865, 3.872, 3.831, 3.817, 3.775, 3.787, 3.782], "neighbours": {"La": {"O": {"number": 7.121, "distance_angstrom": 2.569}}, "Si": {"O": {"number": 4.003, "distance_angstrom": 1.633}}, "Ti": {"O": {"number": 5.022, "distance_angstrom": 1.938}}}, "small_cells": {"asked": 6, "relaxed": 6, "with_hse06": 6, "whose_relaxation_ended_early": 0, "with_crystalline_order": 0}, "run_times": ["a learned potential's quench at 7 K/ps in LAMMPS, 4 melts to a run, 4 runs (399 to 402 atoms): 3,809 to 3,878 s each on 4 vCPUs (AMD EPYC).", "a learned potential's quench of 6 small cells in LAMMPS (82 atoms): 194 s on 4 vCPUs (AMD EPYC).", "r²SCAN relaxation, 6 runs (79 to 82 atoms): 59 to 116 s each on 16 vCPUs (Intel Xeon).", "r²SCAN single point, 6 runs (79 to 82 atoms): 11 to 29 s each on 16 vCPUs (Intel Xeon).", "HSE06 single point, 6 runs (79 to 82 atoms): 15 to 49 s each on 16 vCPUs (Intel Xeon)."]}